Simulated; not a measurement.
{"formula": "CaAg5Ga2", "space_group": "Immm", "property": "plasma frequency and Fermi velocity", "method": {"name": "r²SCAN", "program": "The DFT code and BoltzTraP2 26.3.1", "known_error": "In our tests on 28 metals, its plasma frequencies missed the measured ones by 13% in the median and were mostly too high, most of all in the magnets Fe and FeSn, at 1.7 and 2.6 times the measured."}, "notes": ["BoltzTraP2 interpolated the bands from 1642 irreducible k-points. The sums over the Fermi surface are at 300 K, without spin–orbit coupling. The plasma frequency is Drude's, unscreened. All electrons are taken to have one mean free path λ, which isn't calculated. Correlations that make electrons heavier are left out."], "structure": {"cell": {"a": 3.979, "b": 7.716, "c": 10.177}, "sites": [["Ca", "2a", 0, 0, 0], ["Ag", "2d", 0.5, 0, 0.5], ["Ag", "8l", 0, 0.1905, 0.3555], ["Ga", "4j", 0.5, 0, 0.2381]], "relaxed_in": "r²SCAN", "starting_structure": "a calculated one from the Alexandria database"}, "values": {"plasma_frequency_eV": 5.53, "rms_fermi_velocity_1e5_m_per_s": 7.79, "resistivity_times_mean_free_path_1e-16_ohm_m2": 13.7, "lowest_plasma_frequency_eV": 5.26, "highest_plasma_frequency_eV": 5.94, "resistivity_times_mean_free_path_along_best_axis_1e-16_ohm_m2": 12.2, "resistivity_times_mean_free_path_along_worst_axis_1e-16_ohm_m2": 14.8}, "ground_state": {"method": "r²SCAN", "program": "dft", "energy_above_hull_meV_per_atom": 82, "magnetic_order": "none"}, "notes_on_the_results": {"notes": ["The plasma frequency is 5.94 eV along a, 5.35 along b and 5.26 along c, with a root mean square of 5.53. On their own k-mesh, these sums have 0.38 states per eV and atom at the Fermi level.", "The resistivity times λ is 12.2 × 10⁻¹⁶ Ω m² along a, 14.4 along c and 14.8 along b, with a harmonic mean of 13.7."]}, "run_times": {"this_property": ["r²SCAN single point with band energies (8 atoms, 288 k-points, bands at 98 k-points): 13 s on 4 vCPUs (AMD EPYC).", "r²SCAN single point with band energies, 7 runs (8 atoms, 288 k-points): from 9 s (bands at 250 k-points) to 21 s (bands at 560 k-points) on 16 vCPUs, summing to 1.8 min.", "BoltzTraP2, band interpolation and Boltzmann transport, 4 runs (8 atoms, 6 bands): from 9 s (98 irreducible k-points) to 21 s (1,642 irreducible k-points) on 4 vCPUs (AMD EPYC), summing to 54 s.", "Together these used 34 vCPU-minutes."]}}